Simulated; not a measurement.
{"formula": "Sc8Ag2Sn", "space_group": "C2/m", "property": "electric field gradients and quadrupole couplings", "method": {"name": "r²SCAN", "program": "dft", "known_error": "In our tests on 74 crystals, none a known magnet or with a U, 83 quadrupole couplings lay typically 10% from the measured ones, but small ones can be far off, and in four salts with nearly degenerate d orbitals Fe's Mössbauer splittings were mostly 1.6 to 3 times too large."}, "notes": ["The gradients are for atoms at rest. Vzz is the tensor's principal value of largest size. A coupling is the size of eQVzz/h, for the isotope's tabulated quadrupole moment Q (Stone, IAEA, INDC(NDS)-0833, 2021). A site's number counts its element's sites in the structure's order.", "Spin–orbit coupling is left out, which can move the gradients at and beside Sn. In our tests it moved some heavy elements' by next to nothing, and Bi's in Bi₂Se₃ by over half.", "The gradients are those of the magnetic state, whose order, uneven filling of the orbitals or slight distortion can give a site a gradient or an asymmetry that the structure's symmetry forbids. Where it makes a site's atoms differ, the largest is given. An NQR line leaves out the hyperfine field of that order, which would split it."], "caution": "Some of these results are doubtful; see the notes after them.", "values": {"sites": {"Sc1": {"Vzz_1e21_V_per_m2": -1.17, "asymmetry": 0.82, "Vzz_axis": "along b", "isotope": "45Sc", "quadrupole_coupling_size_MHz": 6.22, "highest_NQR_line_MHz": 1.24}, "Sc2": {"Vzz_1e21_V_per_m2": 1.98, "asymmetry": 0.7, "Vzz_axis": "along b", "isotope": "45Sc", "quadrupole_coupling_size_MHz": 10.6, "highest_NQR_line_MHz": 2.14}, "Sc3": {"Vzz_1e21_V_per_m2": -3.82, "asymmetry": 0.19, "Vzz_axis": "at 30° to its shortest bond (to Ag)", "isotope": "45Sc", "quadrupole_coupling_size_MHz": 20.3, "highest_NQR_line_MHz": 4.33}, "Sc4": {"Vzz_1e21_V_per_m2": 2.79, "asymmetry": 0.93, "Vzz_axis": "along b", "isotope": "45Sc", "quadrupole_coupling_size_MHz": 14.9, "highest_NQR_line_MHz": 2.89}, "Ag": {"Vzz_1e21_V_per_m2": 3.6, "asymmetry": 0.68}, "Sn": {"Vzz_1e21_V_per_m2": 6.28, "asymmetry": 0.91}}}, "structure": {"cell": {"a": 15.566, "b": 4.714, "c": 7.563, "beta": 116.47}, "sites": [["Sc", "4i", 0.0996, 0, 0.464], ["Sc", "4i", 0.185, 0, 0.9581], ["Sc", "4i", 0.3397, 0, 0.7724], ["Sc", "4i", 0.4479, 0, 0.2636], ["Ag", "4i", 0.2977, 0, 0.3649], ["Sn", "2a", 0, 0, 0]], "relaxed_in": "r²SCAN", "starting_structure": "a calculated one from the Alexandria database"}, "ground_state": {"method": "r²SCAN", "program": "dft", "energy_above_hull_meV_per_atom": 53, "magnetic_order": "antiferromagnetic"}, "notes_on_the_results": {"notes": ["At Ag and Sn, a coarser mesh of k-points may change the gradient by up to a quarter, or by 0.04 × 10²¹ V/m² where it is small.", "Where the asymmetry is near 1, Vzz's sign and axis say little.", "The remaining notes are on the crystal's structure and ground state.", "DFT often gives a metal weak moments that the real one lacks, so this one's may not be real."]}, "run_times": {"this_property": ["r²SCAN single point with electric field gradients, 2 runs (22 atoms, spin-polarised): 2.5 min (192 k-points) and 7.4 min (432 k-points) on 16 vCPUs (AMD EPYC)."]}}